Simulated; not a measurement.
{"formula": "BaTiSi3O9", "space_group": "P-6c2", "property": "a first look at the mean thermal expansion and, from orthorhombic up, each axis's", "method": {"name": "quasi-harmonic phonons in a learned potential, starting from the crystal as relaxed in r²SCAN", "program": "the learned potential PET-OMat", "settings": {"potential": "PET-OMat"}, "run_in": "PET-OMat", "by_quantity": ["bulk modulus: PET-OMat, Reuss's bound at 300 K, on a structure that the potential relaxed and DFT didn't", "Grüneisen parameter: PET-OMat, quasi-harmonic to first order, on a structure that the potential relaxed and DFT didn't, at 300 K", "heat capacity: PET-OMat, quasi-harmonic to first order, at constant pressure, on a structure that the potential relaxed and DFT didn't, at 300 K", "linear thermal expansion: PET-OMat, quasi-harmonic to first order, on a structure that the potential relaxed and DFT didn't, at 300 K; a mean over directions", "mean linear thermal expansion: PET-OMat, quasi-harmonic to first order, on a structure that the potential relaxed and DFT didn't; a mean over directions"], "in_general": "The potential, not DFT, relaxes the crystal, whose phonons are calculated with it pulled and pushed. Grüneisen's relation gives the expansion, at the volume of 0 K. A potential's phonons can change erratically with strain. Which axis expands most is often wrong. The potential gives the forces and stresses. Our own scripts relax the crystal and take its compliance and force constants by finite differences, phonopy interpolates those, and the scripts sum over the modes.", "caveats": ["This first-order formula was chosen here over the full quasi-harmonic one because it matched measured expansions better, and this crystal may have been among those compared."]}, "caution": "Some of these results are doubtful; see the notes after them.", "structure": {"cell": {"a": 6.653, "c": 9.797}, "sites": [["Ba", "2a", 0, 0, 0], ["Ti", "2c", "1/3", "2/3", 0], ["Si", "6k", 0.448, 0.0443, 0.25], ["O", "6k", 0.4123, 0.2722, 0.25], ["O", "12l", 0.0969, 0.4211, 0.1131]], "relaxed_in": "r²SCAN", "starting_structure": "a measured one from the Crystallography Open Database"}, "values": {"mean_linear_thermal_expansion_at_300_K_by_a_learned_potential_in_10⁻⁶/K": 4.7, "mean_linear_thermal_expansion_from_300_to_1000_K_by_a_learned_potential_in_10⁻⁶/K": 6.0, "mean_Grüneisen_parameter_at_300_K_by_a_learned_potential": 0.73, "thermal_pressure_coefficient_at_300_K_by_a_learned_potential_in_MPa/K": 1.46, "Reuss_bulk_modulus_at_300_K_by_a_learned_potential_in_GPa": "103.2 (and 107.4 at 0 K without vibrations)", "heat_capacity_at_constant_pressure_at_300_K_by_a_learned_potential_in_J/(K·mol_of_atoms)": 16.9, "thermal_expansion_along_a_at_300_K_by_a_learned_potential_in_10⁻⁶/K": 8.3, "thermal_expansion_along_b_at_300_K_by_a_learned_potential_in_10⁻⁶/K": 8.3, "thermal_expansion_along_c_at_300_K_by_a_learned_potential_in_10⁻⁶/K": -2.7}, "notes_on_the_results": {"notes": ["Thermal expansion, quasi-harmonic to first order, in the learned potential PET-OMat, which learned PBE. The potential itself relaxed the crystal, to 13.84 Å³ per atom, and every value here is for that structure, which DFT didn't relax. The phonons are on a dense mesh, with the crystal pulled and pushed a little. The axes are those of its cell in P-6c2, with a = 6.72 and c = 9.90 Å. The values along them are very unsure: the length of our pulls alone can part two equivalent directions by 10 × 10⁻⁶/K, as it did when hcp Zr was treated as orthorhombic. It leaves out electrons, spins, defects, melting and other changes of phase, and any anharmonicity beyond the modes' shift with strain.", "At 300 K the mean linear coefficient is 4.7 × 10⁻⁶/K: 8.3 across c and −2.7 along c. The mean coefficient is 2.2 at 100 K, 3.7 at 200 K, 5.3 at 400 K, 5.8 at 500 K, 6.3 at 700 K, 6.6 at 1000 K and 6.7 at 1300 K, and averages 6.0 from 300 to 1000 K. The modes and the stiffness are kept as at 0 K, so a real crystal's coefficient usually rises further when hot.", "At 300 K the coefficient is the mean Grüneisen parameter, 0.73, times the heat capacity, 2.01 J/(K cm³), over three times the bulk modulus, 104.4 GPa by Reuss's bound, all at the volume that zero-point motion gives at 0 K. The first two multiply to the thermal pressure coefficient, by which the pressure rises at fixed volume: 1.46 MPa/K.", "The lowest third of the modes, at 152 cm⁻¹ on average and with 55% of their kinetic energy on O, have a Grüneisen parameter of 0.83, and add 2.5 × 10⁻⁶/K to the mean coefficient. For the middle third (388 cm⁻¹, 73% on O) those are 0.59 and 1.4, and for the highest (827 cm⁻¹, 65% on O) 0.72 and 0.7.", "If the cell were held, the thermal pressure would grow by 1.73 across c and 0.67 along c, in MPa/K. The compliances that turn that into strain, at the volume of 0 K, are S₁₁ + S₁₂ = 5.59, S₁₃ = −2.02 and S₃₃ = 6.48 per TPa.", "Zero-point motion changes the static crystal's volume by +0.67%, and warming to 300 K by a further +0.25%. That takes the bulk modulus from the static crystal's 107.4 GPa to 103.2. The heat capacity at 300 K is 16.9 J/(K·mol of atoms) at constant volume, and 16.9 at constant pressure."], "on_the_method": {"caveats": ["The phonons are on a dense mesh, with the crystal pulled and pushed a little. The axes are those of its cell in P-6c2, with a = 6.72 and c = 9.90 Å. The values along them are very unsure: the length of our pulls alone can part two equivalent directions by 10 × 10⁻⁶/K, as it did when hcp Zr was treated as orthorhombic. It leaves out electrons, spins, defects, melting and other changes of phase, and any anharmonicity beyond the modes' shift with strain."]}}, "run_times": {"this_calculation": ["The learned potential PET-OMat, relaxation (28 atoms): 12 s on 4 vCPUs (Intel Xeon).", "The learned potential PET-OMat, relaxation, and quasi-harmonic phonons in supercells (28-atom unit cell): 4.9 min on 4 vCPUs (Intel Xeon).", "Together these used 20 vCPU-minutes."]}}